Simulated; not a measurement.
{"series": "Responses to fields and strains: HfO2 with n La on cation sites and n P on cation sites, in a cell of 32 formula units, stress-free", "what_changes": "the number n", "about": "These values are gathered from the members' own records, and the series may have further members that aren't given here. A pair of members is compared in the methods that have both. The methods disagree on it if two put it in opposite orders, each by more than any stated margin, and it's otherwise too close to tell if one is within that margin. Signs are counted likewise. A percentage is null where the mean size is within the margin. Agreement between methods doesn't show that they're right.", "quantities": [{"quantity": "the polar phase's mean static permittivity", "methods_and_checks": ["DFT, for one domain at 0 K, from structures that the learned potential PET-MAD proposed. Each functional has its own relaxations. Against measurements, the static permittivity of stress-free cells in r²SCAN+rVV10 had errors of −31 to +145% (8 values) in HfO2 and its alloys and −11 to +27% (6 values) in ZrO2 and its alloys."], "members": [{"member": "n = 0 (Hf32O64)", "r²SCAN+rVV10": 20.9, "r²SCAN": 21.6, "PBEsol": 22.3, "LDA": 21.1, "HSE06": 20.8}, {"member": "n = 1 (Hf30LaPO64)", "r²SCAN+rVV10": 22.1, "r²SCAN": 22.9, "PBEsol": 23.5, "LDA": 22.3, "HSE06": 22.2}, {"member": "n = 2 (Hf28La2P2O64)", "note": "In r²SCAN+rVV10 the polar cell lies 25% of the way from the pure phase to the tetragonal phase, so its piezoelectric constants can be far from an undistorted one's.", "r²SCAN+rVV10": 29.3, "r²SCAN": 29.7}, {"member": "n = 3 (Hf26La3P3O64)", "note": "No value in r²SCAN+rVV10. It relaxed to a structure nearer to the tetragonal phase."}], "agreement": {"margin": 0.3, "all methods": {"on_each_member's_sign": {"agree": 3, "disagree": 0}, "on_each_pair's_order": {"agree": 3, "disagree": 0}}, "r²SCAN against r²SCAN+rVV10": {"on_each_member's_sign": {"agree": 3, "disagree": 0}, "on_each_pair's_order": {"agree": 3, "disagree": 0}, "mean_difference": 0.633, "mean_absolute_difference_as_percent_of_the_mean_size": 2.6, "mean_absolute_difference_in_changes_between_members_as_percent_of_their_mean_size": 4.8}, "PBEsol against r²SCAN+rVV10": {"on_each_member's_sign": {"agree": 2, "disagree": 0}, "on_each_pair's_order": {"agree": 1, "disagree": 0}, "mean_difference": 1.4, "mean_absolute_difference_as_percent_of_the_mean_size": 6.5, "mean_absolute_difference_in_changes_between_members_as_percent_of_their_mean_size": 0.0}, "LDA against r²SCAN+rVV10": {"on_each_member's_sign": {"agree": 2, "disagree": 0}, "on_each_pair's_order": {"agree": 1, "disagree": 0}, "mean_difference": 0.2, "mean_absolute_difference_as_percent_of_the_mean_size": 0.9, "mean_absolute_difference_in_changes_between_members_as_percent_of_their_mean_size": 0.0}, "HSE06 against r²SCAN+rVV10": {"on_each_member's_sign": {"agree": 2, "disagree": 0}, "on_each_pair's_order": {"agree": 1, "disagree": 0}, "mean_difference": 0.0, "mean_absolute_difference_as_percent_of_the_mean_size": 0.5, "mean_absolute_difference_in_changes_between_members_as_percent_of_their_mean_size": 16.7}}}, {"quantity": "the polar phase's e33, in C/m²", "methods_and_checks": ["DFT, for one domain at 0 K, from structures that the learned potential PET-MAD proposed. Each functional has its own relaxations. Signs are for an axis along the polarisation, as counted from the fluorite structure. This quantity wasn't checked against measurements in HfO2 or ZrO2."], "members": [{"member": "n = 0 (Hf32O64)", "r²SCAN+rVV10": -1.4, "r²SCAN": -1.27, "PBEsol": -1.34, "LDA": -1.47, "HSE06": -1.3}, {"member": "n = 1 (Hf30LaPO64)", "r²SCAN+rVV10": -1.23, "r²SCAN": -1.16, "PBEsol": -1.15, "LDA": -1.31, "HSE06": -1.19}, {"member": "n = 2 (Hf28La2P2O64)", "note": "In r²SCAN+rVV10 the polar cell lies 25% of the way from the pure phase to the tetragonal phase, so its piezoelectric constants can be far from an undistorted one's.", "r²SCAN+rVV10": -2.01, "r²SCAN": -2.07}, {"member": "n = 3 (Hf26La3P3O64)", "note": "No value in r²SCAN+rVV10. It relaxed to a structure nearer to the tetragonal phase."}], "agreement": {"margin": 0.015, "all methods": {"on_each_member's_sign": {"agree": 3, "disagree": 0}, "on_each_pair's_order": {"agree": 3, "disagree": 0}}, "r²SCAN against r²SCAN+rVV10": {"on_each_member's_sign": {"agree": 3, "disagree": 0}, "on_each_pair's_order": {"agree": 3, "disagree": 0}, "mean_difference": 0.0467, "mean_absolute_difference_as_percent_of_the_mean_size": 5.6, "mean_absolute_difference_in_changes_between_members_as_percent_of_their_mean_size": 24.4}, "PBEsol against r²SCAN+rVV10": {"on_each_member's_sign": {"agree": 2, "disagree": 0}, "on_each_pair's_order": {"agree": 1, "disagree": 0}, "mean_difference": 0.07, "mean_absolute_difference_as_percent_of_the_mean_size": 5.3, "mean_absolute_difference_in_changes_between_members_as_percent_of_their_mean_size": 11.8}, "LDA against r²SCAN+rVV10": {"on_each_member's_sign": {"agree": 2, "disagree": 0}, "on_each_pair's_order": {"agree": 1, "disagree": 0}, "mean_difference": -0.075, "mean_absolute_difference_as_percent_of_the_mean_size": 5.7, "mean_absolute_difference_in_changes_between_members_as_percent_of_their_mean_size": 5.9}, "HSE06 against r²SCAN+rVV10": {"on_each_member's_sign": {"agree": 2, "disagree": 0}, "on_each_pair's_order": {"agree": 1, "disagree": 0}, "mean_difference": 0.07, "mean_absolute_difference_as_percent_of_the_mean_size": 5.3, "mean_absolute_difference_in_changes_between_members_as_percent_of_their_mean_size": 35.3}}}, {"quantity": "the polar phase's d33 with its plane clamped, in pm/V", "methods_and_checks": ["DFT, for one domain at 0 K, from structures that the learned potential PET-MAD proposed. Each functional has its own relaxations. Signs are for an axis along the polarisation, as counted from the fluorite structure. This quantity wasn't checked against measurements in HfO2 or ZrO2."], "members": [{"member": "n = 0 (Hf32O64)", "r²SCAN+rVV10": -3.42, "r²SCAN": -3.1, "PBEsol": -3.42, "LDA": -3.64, "HSE06": -3.11}, {"member": "n = 1 (Hf30LaPO64)", "r²SCAN+rVV10": -3.36, "r²SCAN": -3.19, "PBEsol": -3.27, "LDA": -3.56, "HSE06": -3.27}, {"member": "n = 2 (Hf28La2P2O64)", "note": "In r²SCAN+rVV10 the polar cell lies 25% of the way from the pure phase to the tetragonal phase, so its piezoelectric constants can be far from an undistorted one's.", "r²SCAN+rVV10": -6.04, "r²SCAN": -6.48}, {"member": "n = 3 (Hf26La3P3O64)", "note": "No value in r²SCAN+rVV10. It relaxed to a structure nearer to the tetragonal phase."}], "agreement": {"margin": 0.05, "all methods": {"on_each_member's_sign": {"agree": 3, "disagree": 0}, "on_each_pair's_order": {"agree": 2, "disagree": 1}}, "r²SCAN against r²SCAN+rVV10": {"on_each_member's_sign": {"agree": 3, "disagree": 0}, "on_each_pair's_order": {"agree": 2, "disagree": 1}, "mean_difference": 0.0167, "mean_absolute_difference_as_percent_of_the_mean_size": 7.3, "mean_absolute_difference_in_changes_between_members_as_percent_of_their_mean_size": 28.4}, "PBEsol against r²SCAN+rVV10": {"on_each_member's_sign": {"agree": 2, "disagree": 0}, "on_each_pair's_order": {"agree": 1, "disagree": 0}, "mean_difference": 0.045, "mean_absolute_difference_as_percent_of_the_mean_size": 1.3, "mean_absolute_difference_in_changes_between_members_as_percent_of_their_mean_size": 150.0}, "LDA against r²SCAN+rVV10": {"on_each_member's_sign": {"agree": 2, "disagree": 0}, "on_each_pair's_order": {"agree": 1, "disagree": 0}, "mean_difference": -0.21, "mean_absolute_difference_as_percent_of_the_mean_size": 6.2, "mean_absolute_difference_in_changes_between_members_as_percent_of_their_mean_size": 33.3}, "HSE06 against r²SCAN+rVV10": {"on_each_member's_sign": {"agree": 2, "disagree": 0}, "on_each_pair's_order": {"agree": 0, "disagree": 1}, "mean_difference": 0.2, "mean_absolute_difference_as_percent_of_the_mean_size": 5.9, "mean_absolute_difference_in_changes_between_members_as_percent_of_their_mean_size": 366.7}}}, {"quantity": "the tetragonal phase's mean static permittivity", "methods_and_checks": ["DFT, for one domain at 0 K, from structures that the learned potential PET-MAD proposed. Each functional has its own relaxations. Against measurements, the static permittivity of stress-free cells in r²SCAN+rVV10 had errors of −31 to +145% (8 values) in HfO2 and its alloys and −11 to +27% (6 values) in ZrO2 and its alloys."], "members": [{"member": "n = 0 (Hf32O64)", "r²SCAN+rVV10": 79.6, "r²SCAN": 122.1, "PBEsol": 85.4, "LDA": 56.2, "HSE06": 81.3}, {"member": "n = 1 (Hf30LaPO64)", "note": "In every method the tetragonal cell has distorted with the cell's own period, and only 53 to 70% of the Hf and Zr that could have eight bonds keep them. That can halve its permittivity. The tetragonal phase's ions don't respond linearly to fields of ±1 MV/cm in r²SCAN+rVV10, so its linear values may hold only for much smaller ones.", "r²SCAN+rVV10": 40.8, "r²SCAN": 43.9, "PBEsol": 40.5, "LDA": 41.8, "HSE06": 37.9}, {"member": "n = 2 (Hf28La2P2O64)", "note": "In every method the tetragonal cell has distorted with the cell's own period, and only 21 to 57% of the Hf and Zr that could have eight bonds keep them. That can halve its permittivity. In r²SCAN+rVV10 the tetragonal cell would deform if it were wholly free, so its permittivity is only that of a held cell. The other methods weren't tested for that.", "PBEsol": 76.3, "LDA": 43.6, "HSE06": 30.8}, {"member": "n = 3 (Hf26La3P3O64)", "note": "In every method the tetragonal cell has distorted with the cell's own period, and only 27 to 54% of the Hf and Zr that could have eight bonds keep them. That can halve its permittivity.", "r²SCAN+rVV10": 30.2, "r²SCAN": 30.0, "PBEsol": 34.0, "LDA": 31.6}]}, {"quantity": "the monoclinic phase's mean static permittivity", "methods_and_checks": ["DFT, for one domain at 0 K, from structures that the learned potential PET-MAD proposed. Each functional has its own relaxations. Against measurements, the static permittivity of stress-free cells in r²SCAN+rVV10 had errors of −31 to +145% (8 values) in HfO2 and its alloys and −11 to +27% (6 values) in ZrO2 and its alloys."], "members": [{"member": "n = 0 (Hf32O64)", "r²SCAN+rVV10": 17.3, "r²SCAN": 17.6, "PBEsol": 18.2, "LDA": 17.5, "HSE06": 17.0}, {"member": "n = 1 (Hf30LaPO64)", "r²SCAN+rVV10": 18.0, "r²SCAN": 18.4, "PBEsol": 18.6, "LDA": 17.6, "HSE06": 17.7}, {"member": "n = 2 (Hf28La2P2O64)", "r²SCAN+rVV10": 18.3, "r²SCAN": 19.4, "PBEsol": 19.2, "LDA": 17.9, "HSE06": 17.6}, {"member": "n = 3 (Hf26La3P3O64)", "r²SCAN+rVV10": 19.1, "r²SCAN": 20.7, "PBEsol": 20.0, "LDA": 18.7}], "agreement": {"margin": 0.2, "all methods": {"on_each_member's_sign": {"agree": 4, "disagree": 0}, "on_each_pair's_order": {"agree": 4, "disagree": 0, "too_close_to_tell": 2}}, "r²SCAN against r²SCAN+rVV10": {"on_each_member's_sign": {"agree": 4, "disagree": 0}, "on_each_pair's_order": {"agree": 6, "disagree": 0}, "mean_difference": 0.85, "mean_absolute_difference_as_percent_of_the_mean_size": 4.7, "mean_absolute_difference_in_changes_between_members_as_percent_of_their_mean_size": 80.7}, "PBEsol against r²SCAN+rVV10": {"on_each_member's_sign": {"agree": 4, "disagree": 0}, "on_each_pair's_order": {"agree": 6, "disagree": 0}, "mean_difference": 0.825, "mean_absolute_difference_as_percent_of_the_mean_size": 4.5, "mean_absolute_difference_in_changes_between_members_as_percent_of_their_mean_size": 15.8}, "LDA against r²SCAN+rVV10": {"on_each_member's_sign": {"agree": 4, "disagree": 0}, "on_each_pair's_order": {"agree": 5, "disagree": 0, "too_close_to_tell": 1}, "mean_difference": -0.25, "mean_absolute_difference_as_percent_of_the_mean_size": 1.9, "mean_absolute_difference_in_changes_between_members_as_percent_of_their_mean_size": 31.6}, "HSE06 against r²SCAN+rVV10": {"on_each_member's_sign": {"agree": 3, "disagree": 0}, "on_each_pair's_order": {"agree": 2, "disagree": 0, "too_close_to_tell": 1}, "mean_difference": -0.433, "mean_absolute_difference_as_percent_of_the_mean_size": 2.4, "mean_absolute_difference_in_changes_between_members_as_percent_of_their_mean_size": 40.0}}}]}